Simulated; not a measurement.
{"formula": "Ca2VO4", "space_group": "P2_1/c", "property": "magnetic ground state among collinear orders", "method": {"name": "r²SCAN+U (U = 1 eV on V)", "program": "dft", "known_error": "On oxides and halides with a U in our tests, it told rightly whether a magnet has a net moment or is an antiferromagnet in 158 of 184, missed measured ordered moments by 0.3 μB on average, and gave an order to 10 of 11 that really have none. Its competing phases and elements may have used one too. Put on one zero, their energies agreed within 0.13 meV per atom in nine of ten, but about one magnetic run in fifty ended in another state."}, "notes": ["The moments are spins alone, and a site's is that within a sphere whose radius is about 0.4 of its atom's shortest bond.", "A U can give moments to a compound with one d electron that really has none, as it does the metal SrVO₃, and VO₂, whose ions really pair."], "caution": "Some of these results are doubtful; see the notes after them.", "structure": {"cell": {"a": 5.655, "b": 6.878, "c": 10.428, "beta": 114.37}, "sites": [["Ca", "4e", 0.0054, 0.0079, 0.2102], ["Ca", "4e", 0.271, 0.6406, 0.0576], ["V", "4e", 0.3741, 0.2049, 0.0847], ["O", "4e", 0.1412, 0.1639, 0.6356], ["O", "4e", 0.2601, 0.5287, 0.5352], ["O", "4e", 0.2974, 0.15, 0.4254], ["O", "4e", 0.3053, 0.7412, 0.286]], "relaxed_in": "r²SCAN+U (U = 1 eV on V)", "starting_structure": "a guess, made by putting other elements into another crystal's structure, and relaxing or resizing it with learned potentials"}, "values": {"magnetic_order": "antiferromagnetic", "kind_of_order_is_decided_in_this_method": true, "net_moment_μB_per_formula_unit": 0.0, "site_moments_μB": {"V": [0.68, -0.68]}, "list_of_orders": [{"order": "the ground state's order (spins opposed in all of the V–V pairs at 3.89 Å, none at 4.66 Å and all at 4.77 Å)", "energy_meV_per_magnetic_atom": -3.5}, {"order": "spins opposed in all of the V–V pairs at 3.89 Å, all at 4.66 Å and all at 4.77 Å", "energy_meV_per_magnetic_atom": -3.3}, {"order": "spins opposed in all of the V–V pairs at 3.89 Å, half at 4.66 Å and none at 4.77 Å", "energy_meV_per_magnetic_atom": -3.2}, {"order": "spins opposed in none of the V–V pairs at 3.89 Å, none at 4.66 Å and all at 4.77 Å", "energy_meV_per_magnetic_atom": -3.0}, {"order": "parallel spins", "energy_meV_per_magnetic_atom": 0}]}, "ground_state": {"method": "r²SCAN+U", "program": "dft", "energy_above_hull_meV_per_atom": 45}, "notes_on_the_results": {"notes": ["By their coarse meshes of k-points, the list's energies can be several meV off.", "Another structure of this formula, one built by analogy with a form of Ca₂MnO₄, in space group I4_1/acd, lies 33 meV per atom below the crystal.", "Spins are opposed in all of the V–V pairs at 3.89 Å and in none at 4.66 Å. The spins form alternating (1 0 −1) layers, 2.8 Å apart.", "This is the lowest state found from 15 collinear starts. The list's distances and energies, per V, are from rougher runs with fewer k-points, on the structure relaxed from parallel spins. With the full k-points, and relaxed only where that promised a gain, this state lies 3.5 meV per V below parallel spins. Relaxing this order promised next to no gain, so its structure is the one to which the parallel start relaxed. The list leaves out further states, from −2.9 up.", "The electrons with a U may settle in several states, and this is the lowest that a search found in this cell."]}}